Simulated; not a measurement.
{"formula": "La2Zn3In2", "space_group": "C2/m", "property": "relaxed structure and formation energy", "method": {"name": "r²SCAN", "program": "dft", "known_error": "On alloys and other crystals with few anions or none in our tests, it missed measured formation enthalpies by 0.05 eV per atom and volumes by 1.5% on average. Its competing phases and elements may have used any of our builds. Put on one zero, their energies agreed within 0.13 meV per atom in nine of ten, but about one magnetic run in fifty ended in another state."}, "notes": ["A learned potential took the relaxation's first steps, and DFT finished it. No distortion of lower symmetry was looked for, except any that an order of spins or orbitals brings, so the crystal may be unstable against one.", "The hull is built from a list of measured and predicted phases of these elements, in the same method. Most of those were relaxed by a learned potential and then loosely by DFT, which in a few left the potential's cell as it was.", "The states at the Fermi level are averaged over about 0.1 eV.", "A label such as Zn1 counts that element's sites, in the structure's order.", "The formation energy is relative to double hcp La, hcp Zn and tetragonal In.", "Our list of phases has no other structure of this formula, so none was compared."], "structure": {"cell": {"a": 11.479, "b": 4.597, "c": 6.938, "beta": 114.47}, "sites": [["La", "4i", 0.3496, 0, 0.2316], ["Zn", "2a", 0, 0, 0], ["Zn", "4i", 0.0758, 0, 0.4071], ["In", "4i", 0.3464, 0, 0.7292]], "relaxed_in": "r²SCAN", "before_relaxation": {"source": "a calculated one from the Alexandria database", "space_group": "C2/m", "cell": {"a": 11.439, "b": 4.66, "c": 6.95, "beta": 113.88}, "sites": [["La", "4i", 0.35, 0, 0.2344], ["Zn", "2a", 0, 0, 0], ["Zn", "4i", 0.0785, 0, 0.4107], ["In", "4i", 0.3468, 0, 0.734]]}}, "values": {"formation_energy_eV_per_atom": -0.483, "energy_above_hull_meV_per_atom": 62, "cohesive_energy_eV_per_atom": 2.92, "band_gap_eV": 0.0, "states_at_fermi_level_per_eV_per_atom": 0.5, "unenhanced_sommerfeld_coefficient_mJ_per_K2_per_mol_of_atoms": 1.17, "density_g_per_cm3": 7.01, "volume_Å3_per_atom": 23.8, "magnetic_order": "none", "dimensions_of_bonding": 3, "is_polar": false, "nearest_neighbours_Å": {"Zn–Zn": 2.56, "Zn–In": 2.77, "La–Zn": 3.24}, "neighbours": {"La": "8 Zn at 3.24 to 3.81 Å, 5 In (2 at 3.31, 1 at 3.39 and 2 at 3.47 Å) and 3 La (2 at 3.84 and 1 at 3.89 Å)", "Zn1": "2 Zn at 2.59 Å (180° apart), 4 In at 3.03 Å and 6 La (4 at 3.63 and 2 at 3.65 Å)", "Zn2": "2 Zn at 2.56 and 2.59 Å, 3 In (2 at 2.77 and 1 at 2.98 Å) and 4 La (2 at 3.24 and 2 at 3.30 Å)", "In": "5 Zn (2 at 2.77, 1 at 2.98 and 2 at 3.03 Å) and 5 La (2 at 3.31, 1 at 3.39 and 2 at 3.47 Å)"}, "shortest_distances_of_other_pairs_Å": {"In–In": 3.8}, "lowest_mixture_of_other_formulas": [{"formula": "LaZnIn", "space_group": "P6_3mc", "share_of_atoms": 0.74, "formation_energy_eV_per_atom": -0.6, "structure_is_from": "our own calculations"}, {"formula": "La3Zn22", "space_group": "I4_1/amd", "share_of_atoms": 0.162, "formation_energy_eV_per_atom": -0.314, "structure_is_from": "the Materials Project"}, {"formula": "LaZn2In2", "space_group": "I4/mmm", "share_of_atoms": 0.097, "formation_energy_eV_per_atom": -0.514, "structure_is_by_analogy": true}], "energy_above_that_mixture_meV_per_atom": 62}, "notes_on_the_results": {"notes": ["No lower state came from starting with parallel or opposed spins."]}, "run_times": {"relaxation_and_ground_state": ["The learned potential PET-MAD, first guess at the structure, which DFT may not use (7 atoms): 13 s on 4 vCPUs (AMD EPYC).", "r²SCAN single point, 8 runs (7 atoms): from 11 s (200 k-points, light settings) to 25 s (200 k-points, spin-polarised, light settings) on 4 vCPUs (AMD EPYC), summing to 2.5 min.", "r²SCAN single point, 4 runs (14 atoms, spin-polarised, light settings): from 9 s (100 k-points) to 18 s (120 k-points) on 16 vCPUs (AMD EPYC), summing to 59 s.", "r²SCAN relaxation, 2 runs (7 atoms): 13 s (525 k-points, 5 steps) and 14 s (256 k-points, 6 steps) on 16 vCPUs (AMD EPYC).", "r²SCAN single point with band energies (7 atoms, 288 k-points, bands at 396 k-points): 13 s on 16 vCPUs (AMD EPYC).", "Together these used 37 vCPU-minutes."]}}